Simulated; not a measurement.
{"formula": "Bi2InO5", "space_group": "Pnma", "property": "plasma frequency and Fermi velocity", "method": {"name": "r²SCAN", "program": "The DFT code and BoltzTraP2 26.3.1", "known_error": "In our tests on 28 metals, its plasma frequencies missed the measured ones by 13% in the median and were mostly too high, most of all in the magnets Fe and FeSn, at 1.7 and 2.6 times the measured."}, "notes": ["BoltzTraP2 interpolated the bands from 222 irreducible k-points. The sums over the Fermi surface are at 300 K, without spin–orbit coupling. The plasma frequency is Drude's, unscreened. All electrons are taken to have one mean free path λ, which isn't calculated. Correlations that make electrons heavier are left out."], "caution": "Some of these results are doubtful; see the notes after them.", "structure": {"cell": {"a": 7.889, "b": 3.734, "c": 16.138}, "sites": [["Bi", "4c", 0.1309, 0.25, 0.25], ["Bi", "4c", 0.1357, 0.25, 0.573], ["In", "4c", 0.123, 0.25, 0.9262], ["O", "4c", 0.3082, 0.25, 0.8269], ["O", "4c", 0.3741, 0.25, 0.4851], ["O", "4c", 0.3749, 0.25, 0.9983], ["O", "4c", 0.3814, 0.25, 0.1964], ["O", "4c", 0.4259, 0.25, 0.6652]], "relaxed_in": "r²SCAN", "starting_structure": "a calculated one from the Alexandria database"}, "values": {"plasma_frequency_eV": 2.03, "rms_fermi_velocity_1e5_m_per_s": 3.51, "resistivity_times_mean_free_path_1e-16_ohm_m2": 48.7, "lowest_plasma_frequency_eV": 0.16, "highest_plasma_frequency_eV": 2.92, "resistivity_times_mean_free_path_along_best_axis_1e-16_ohm_m2": 24.6, "resistivity_times_mean_free_path_along_worst_axis_1e-16_ohm_m2": null}, "ground_state": {"method": "r²SCAN", "program": "dft", "energy_above_hull_meV_per_atom": 97, "magnetic_order": "none"}, "notes_on_the_results": {"notes": ["The plasma frequency is 2.92 eV along a, 1.95 along b and 0.16 along c, with a root mean square of 2.03. On their own k-mesh, these sums have 0.19 states per eV and atom at the Fermi level.", "The resistivity times λ is 24.6 × 10⁻¹⁶ Ω m² along a, 47.8 along b and 6900 along c, with a harmonic mean of 48.7. A product of over 999 isn't given as a value, since it is only rough, and the k-mesh's noise can make it far too low.", "A plasma frequency under 0.2 eV may be mostly the k-mesh's noise.", "The remaining notes are on the crystal's structure and ground state.", "The ground state's Fermi level lies about 1.1 eV below a gap of about 0.5 eV, with 4 holes between them for every 32 atoms.", "By the formula's charges, its Bi has a partly filled s shell, so in the real crystal those ions may split into two valences and open a gap. In our tests BaBiO₃, SrBiO₃ and BiO₂ were metals with one Bi site, but had gaps in lower forms with two."]}, "run_times": {"this_property": ["r²SCAN single point with band energies, 5 runs (32 atoms, 96 k-points): from 29 s (bands at 40 k-points) to 1.8 min (bands at 320 k-points) on 16 vCPUs (AMD EPYC), summing to 5.5 min.", "BoltzTraP2, band interpolation and Boltzmann transport, 3 runs (32 atoms, 4 bands): from 2 s (222 irreducible k-points) to 3 s (92 irreducible k-points) on 4 vCPUs (AMD EPYC), summing to 8 s.", "Together these used 89 vCPU-minutes."]}}